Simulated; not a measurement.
{"formula": "BaRuGe", "space_group": "P4/nmm", "property": "Bader charges", "method": {"name": "r²SCAN+rVV10, with Bader's analysis of the density", "program": "our DFT code", "known_error": "In our tests on over 100 crystals, our DFT code's and VASP's mean charges of an element differed by 0.01 e in the median, and by about 0.3 e at most, in perchlorates, where our DFT code's match a calculation with all the electrons."}, "notes": ["A Bader charge is not an oxidation state: in a salt it's usually smaller, and in an alloy it also counts how the atoms share the space.", "Our own script averages the atoms' charges, and gives any maximum of the density on a bond between two like atoms of a non-metal or metalloid to those atoms.", "Electrons between the atoms, as in an electride, count as an atom's unless the density has a maximum there."], "values": {"mean_charges_e": {"Ba": 1.09, "Ru": -0.57, "Ge": -0.51}, "mean_basin_volumes_Å3": {"Ba": 31.5, "Ru": 19.4, "Ge": 24.8}}, "structure": {"origin_choice": 2, "cell": {"a": 4.418, "c": 7.763}, "sites": [["Ba", "2c", 0.25, 0.25, 0.3092], ["Ru", "2a", 0.75, 0.25, 0], ["Ge", "2c", 0.25, 0.25, 0.8533]], "relaxed_in": "r²SCAN+rVV10", "starting_structure": "a calculated one from the Open Quantum Materials Database"}, "ground_state": {"method": "r²SCAN+rVV10", "program": "our DFT code", "energy_above_hull_meV_per_atom": 12, "magnetic_order": "none"}, "run_times": {"this_property": ["Our DFT code, r²SCAN+rVV10 single point with Bader charges (6 atoms, 576 k-points): 22 s on 4 vCPUs (AMD EPYC)."]}}